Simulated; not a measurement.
{"formula": "CaV2O6", "space_group": "C2/m", "property": "point defect", "of": {"defect": "Mo on V's site"}, "method": {"name": "HSE06 supercell at one k-point, with the atoms held where r²SCAN left them after a search in PBEsol, and corrected for its size", "program": "VASP 6.6.1, with our DFT code for the band gap and the permittivities, and pydefect 0.10.1 for the correction", "known_error": "Twenty donors' levels were 0.13 eV from measured ones on average, but the eight deeper than 0.1 eV were 0.3 off and the worst 1.2."}, "notes": ["Charges from +1 to −1 were calculated, in a supercell of 54 atoms whose images lie 9.5 Å apart. There, at one mean-value k-point, away from Γ, VASP relaxed nine defect structures with PBEsol, and then, with r²SCAN, the best at each charge that the defect held. A relaxation stops, often at its first step in the second functional, once it is predicted to gain under 4 meV more in the first or 8 meV in the second, and that gain is counted. One that runs out of steps may have up to 50 meV left. The size correction (after Kumagai and Oba) uses a static permittivity of 7.4 to 17.5 by axis.", "Where Mo has a partly filled d or f shell, its levels are less sure, since its structures and spins are r²SCAN's, and a hybrid too can misplace such a shell.", "Only the nearest neighbours are listed, so longer bonds may be left out.", "In such a compound of V, HSE06's gap may be too wide as well as too narrow, and the levels' depths err with it.", "The remaining notes are on the crystal's structure and ground state.", "In our tests on thirteen oxides of pentavalent V, the gap in r²SCAN was from 13% narrower than the measured one to 30% wider, and more often wider."], "caution": "Some of these results are doubtful; see the notes after them.", "values": {"host_band_gap_eV": 4.51, "stable_charges": [1, 0], "transition_levels": [{"charges": "+1/0", "above_valence_band_eV": 3.47, "below_conduction_band_eV": 1.04}]}, "structure": {"cell": {"a": 10.114, "b": 3.636, "c": 7.131, "beta": 103.5}, "sites": [["Ca", "2a", 0, 0, 0], ["V", "4i", 0.2362, 0, 0.6712], ["O", "4i", 0.0902, 0, 0.7284], ["O", "4i", 0.246, 0, 0.3964], ["O", "4i", 0.3601, 0, 0.874]], "relaxed_in": "r²SCAN", "starting_structure": "a calculated one from the Materials Project"}, "ground_state": {"method": "r²SCAN", "program": "our DFT code", "energy_above_hull_meV_per_atom": 0, "magnetic_order": "none"}, "notes_on_the_results": {"notes": ["VASP then ran HSE06 on three of the defect's structures and on the perfect cell, with the atoms held. Those are the states that were stable in r²SCAN or might become so, and the hybrid hasn't tested any other charge. The valence-band top is the perfect cell's highest level, moved by r²SCAN's step from its k-point to the true top, and the gap of 4.5 eV is HSE06's by our DFT code.", "As the Fermi level rises through the gap, the defect's charge goes from +1 to 0. (+1/0) lies 3.47 eV above the valence-band top and 1.04 eV below the conduction-band bottom. No negative state was found to be stable in the gap (though the crossing (0/−1) lies only 0.36 eV inside the conduction band).", "Counting from the valence-band top, the study from r²SCAN's energies, in the same gap, has (+1/0) at 3.32 eV.", "At a charge of +1, it has 5 O at 1.69 to 2.03 Å, where V had 5 O at 1.62 to 1.99 Å. At a charge of 0, with one unpaired electron and 55% of the atoms' spin on one Mo, it has 5 O at 1.72 to 2.03 Å, where V had 5 O at 1.62 to 1.99 Å.", "At a charge of 0, HSE06 leaves a force of 1.2 eV/Å, net of any in the perfect cell, on an atom, so that state might gain up to some tenths of an eV by relaxing.", "The remaining notes are on the crystal's structure and ground state.", "Only estimates put some other structures of this formula higher, so one may still be lower. They rest partly on stored DFT results in our DFT code's r²SCAN and our DFT code's r²SCAN+rVV10, shifted by a fit to the scale of our DFT code's r²SCAN, and partly on a structure that a learned potential relaxed, and DFT didn't."]}, "run_times": {"this_property": ["Our DFT code, r²SCAN single point (9 atoms, 100 k-points): 4 s on 4 vCPUs (AMD EPYC 9R45).", "Our DFT code, HSE06 single point with band energies (9 atoms, 50 k-points, bands at 4 k-points): 35 s on 16 vCPUs (AMD EPYC).", "Our DFT code, r²SCAN single point with band energies (9 atoms, 162 k-points, bands at 4 k-points): 9 s on 4 vCPUs (AMD EPYC).", "Our DFT code, r²SCAN DFPT Γ-point phonons, permittivity and Born charges with their ground state (9 atoms, 100 k-points, 100-point k-mesh for the density and further k-points of its own for the field's response): 62 s on 4 vCPUs (Intel Xeon Platinum 8488C).", "pydefect, finite-size charge corrections, 11 runs: 2 to 3 s each on 4 vCPUs (AMD EPYC), summing to 28 s.", "Its runs, timed or not, include those on the perfect crystal, and the semilocal search for the defect's structures."]}}